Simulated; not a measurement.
{"formula": "Na2WO4", "space_group": "Fd-3m", "property": "electronic permittivity and Born charges", "method": {"name": "HSE06 perturbation theory, with the ions held, on the structure from r²SCAN", "program": "dft", "known_error": "In our tests of HSE06 on 19 crystals without moments, the electronic permittivity was typically 2% from the measured one, and at worst 35% too low."}, "notes": ["The indices and the reflectance, at normal incidence, hold well below the gap and above the vibrations, and the polarisability is by Clausius and Mossotti's relation.", "Tensors have x along a and y in the plane of a and b, and a Born tensor is that of the atom at its site's listed position, with a row for each direction of the field.", "The structure's stability wasn't tested in HSE06.", "The values leave out spin–orbit coupling.", "The remaining notes are on the crystal's structure and ground state.", "In a wide-gap oxide of Ti, V, Nb, Ta, Mo or W, the gap in r²SCAN is typically 0 to 15% below the measured edge of absorption, by our tests."], "caution": "The crystal's structure or ground state is in some doubt; see the notes after the results.", "values": {"electronic_permittivity": 2.68, "refractive_index": 1.64, "principal_refractive_indices": [1.636, 1.636, 1.636], "birefringence": 0.0, "reflectance_below_the_gap": 0.058, "electronic_polarisability_Å3_per_formula_unit": 8.03, "electronic_permittivity_tensor": [[2.68, 0, 0], [0, 2.68, 0], [0, 0, 2.68]], "born_charges_e": [{"site": "Na", "mean": 1.24, "tensor": [[1.24, -0.22, -0.22], [-0.22, 1.24, -0.22], [-0.22, -0.22, 1.24]]}, {"site": "W", "mean": 3.47}, {"site": "O", "mean": -1.49, "tensor": [[-1.49, -0.56, -0.56], [-0.56, -1.49, -0.56], [-0.56, -0.56, -1.49]]}]}, "structure": {"origin_choice": 2, "cell": {"a": 9.089}, "sites": [["Na", "16c", 0, 0, 0], ["W", "8b", 0.375, 0.375, 0.375], ["O", "32e", 0.2617, 0.2617, 0.2617]], "relaxed_in": "r²SCAN", "starting_structure": "a measured one from the Crystallography Open Database"}, "measured": ["The measured refractive index is 1.679, for white light, by immersing grains in oils, on a powder (Swanson et al., NBS Monograph 25, Section 1, 1962).", "An index that is measured with visible or near-infrared light lies above its long-wavelength limit, and the more so the nearer the light is to the gap."], "ground_state": {"method": "r²SCAN", "program": "dft", "energy_above_hull_meV_per_atom": 0, "magnetic_order": "none"}, "notes_on_the_results": {"notes": ["The remaining notes are on the crystal's structure and ground state.", "Learned potentials relaxed some other structures of this formula and put them higher, and DFT didn't calculate them, so one may still be lower."]}, "run_times": {"this_property": ["HSE06 single point (14 atoms, 16 k-points): 8 s on 16 vCPUs (AMD EPYC).", "HSE06 DFPT permittivity and Born charges with their ground state (14 atoms, 16 k-points, further k-points of its own for the field's response): 29 s on 16 vCPUs (AMD EPYC).", "Together these used 9.9 vCPU-minutes."]}}